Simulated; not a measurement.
{"material": "amorphous Y₀.₆La₀.₄O₁.₅ on 4H-SiC", "family": "amorphous insulators on GaN and silicon carbide", "design": {"channel": "4H-SiC", "host": "Y", "guest": "La", "share": 0.4, "nitrogen": 0}, "what": "one periodic stack of partly crystallised Y₀.₆La₀.₄O₁.₅ and 4H-SiC(0001), with two interfaces", "formula": "La14Y22C120H24O66Si120", "method": "Quenched from the melt with the learned potential PET-MAD, and partly relaxed in r²SCAN with the channel's inner planes held. The barriers use this stack's line-up, HSE06 edges for the channel, and dielectric-dependent PBE0 edges for the vibrating glass. The channel is two mirrored halves, whose backs are capped with hydrogen and face each other across a gap.", "check_against_measurements": {"summary": "Barriers for holes were compared with 18 photoemission values from three groups, mostly of simple oxides on GaN. A change of insulator within one group's values was 0.63 eV off, against 1.03 eV for predicting no change, but among the metal oxides alone it was hardly better than predicting no change. Barriers for electrons failed the same check (1.6 eV off, no better than no change), and oxynitrides, the interface's own dipole and the other properties are unchecked.", "properties": {"barrier for holes": {"bar": "missed, with an error in a change of 0.63 eV, where 0.5 was allowed and predicting no change gives 1.03", "least_change_taken_as_resolved": "0.65 eV"}}, "failed": {"barrier for electrons": "an error in a change of 1.63 eV, against a bar of 0.50 and 1.60 for predicting no change"}}, "known_limit": "Against 12 measured cases on GaN and SiC, ten of this method's conduction edges were within about 0.8 eV, as often high as low. MgO's was about 3 eV too low, and that of an oxide of Al and Ti 1.5 eV too high. So a change in the barrier for electrons between insulators was no better than predicting none.", "caveats": ["By our own rule, a cell is partly crystallised if its cations' strongest Bragg peak is over half a perfect crystal's. Glassy ones have 0.15 to 0.4 of it, and some lie between.", "The hybrid's gaps of these glasses can miss those of real films by about 2 eV either way. Silica's is 9.9 eV against a measured 8.9 (Afanas'ev and Stesmans, 2000), and MgO's barriers on GaN are 2.3 eV for holes and 0.1 for electrons, against a measured 1.2 and 2.8 (Supardan and colleagues, 2019)."], "quench_ps": 13.8, "partly_crystallised": true, "strongest_bragg_peak_of_the_cations": 0.52, "barriers_ev": {"electrons": 0.037, "holes": 2.161}, "r2scan_gap_at_one_k_point_ev": 1.483, "largest_force_left_ev_angstrom": 0.12, "structure_from_learned_potential": {"lattice_angstrom": [[9.228, 5.328, 0.0], [-9.228, 5.328, 0.0], [0.0, 0.0, 45.973]], "sites_fractional": [["Si", 0.0015, 0.5044, 0.5954], ["Si", 0.1594, 0.831, 0.5947], ["Si", 0.0038, 0.0082, 0.5959], ["Si", 0.1713, 0.3413, 0.5962], ["Si", 0.3354, 0.6754, 0.5974], ["Si", 0.3348, 0.17, 0.5875], ["Si", 0.4986, 0.5077, 0.5979], ["Si", 0.673, 0.8407, 0.5966], ["Si", 0.5026, 0.006, 0.5972], ["Si", 0.671, 0.3426, 0.5967], ["Si", 0.8344, 0.6732, 0.5972], ["Si", 0.8336, 0.1724, 0.5983], ["C", 0.1685, 0.6698, 0.5816], ["C", 0.3327, 0.0007, 0.5826], ["C", 0.1698, 0.1736, 0.5817], ["C", 0.3351, 0.5074, 0.5828], ["C", 0.5039, 0.8402, 0.5832], ["C", 0.5012, 0.3398, 0.5831], ["C", 0.6665, 0.6695, 0.5832], ["C", 0.8365, 0.0077, 0.5828], ["C", 0.6677, 0.1726, 0.5833], ["C", 0.8352, 0.507, 0.5824], ["C", 0.9979, 0.8385, 0.5818], ["C", 0.0014, 0.3356, 0.5829], ["Si", 0.1669, 0.6665, 0.5412], ["Si", 0.3334, 0.9991, 0.5406], ["Si", 0.1662, 0.1677, 0.5403], ["Si", 0.3337, 0.5021, 0.5417], ["Si", 0.501, 0.8345, 0.5419], ["Si", 0.501, 0.3355, 0.5408], ["Si", 0.6665, 0.6673, 0.5419], ["Si", 0.8333, 0.0012, 0.5418], ["Si", 0.6676, 0.1675, 0.542], ["Si", 0.8339, 0.5014, 0.5415], ["Si", 0.9985, 0.8333, 0.5412], ["Si", 0.9999, 0.3335, 0.5418], ["C", 0.1667, 0.5, 0.5278], ["C", 0.3333, 0.8333, 0.5278], ["C", 0.1667, 1.0, 0.5278], ["C", 0.3333, 0.3333, 0.5278], ["C", 0.5, 0.6667, 0.5278], ["C", 0.5, 0.1667, 0.5278], ["C", 0.6667, 0.5, 0.5278], ["C", 0.8333, 0.8333, 0.5278], ["C", 0.6667, 1.0, 0.5278], ["C", 0.8333, 0.3333, 0.5278], ["C", 0.0, 0.6667, 0.5278], ["C", 0.0, 0.1667, 0.5278], ["Si", 0.1667, 0.5, 0.4866], ["Si", 0.3333, 0.8333, 0.4866], ["Si", 0.1667, 1.0, 0.4866], ["Si", 0.3333, 0.3333, 0.4866], ["Si", 0.5, 0.6667, 0.4866], ["Si", 0.5, 0.1667, 0.4866], ["Si", 0.6667, 0.5, 0.4866], ["Si", 0.8333, 0.8333, 0.4866], ["Si", 0.6667, 1.0, 0.4866], ["Si", 0.8333, 0.3333, 0.4866], ["Si", 0.0, 0.6667, 0.4866], ["Si", 0.0, 0.1667, 0.4866], ["C", 0.1667, 0.6667, 0.4728], ["C", 0.3333, 0.0, 0.4728], ["C", 0.1667, 0.1667, 0.4728], ["C", 0.3333, 0.5, 0.4728], ["C", 0.5, 0.8333, 0.4728], ["C", 0.5, 0.3333, 0.4728], ["C", 0.6667, 0.6667, 0.4728], ["C", 0.8333, 0.0, 0.4728], ["C", 0.6667, 0.1667, 0.4728], ["C", 0.8333, 0.5, 0.4728], ["C", 0.0, 0.8333, 0.4728], ["C", 0.0, 0.3333, 0.4728], ["Si", 0.1667, 0.6667, 0.4318], ["Si", 0.3333, 0.0, 0.4318], ["Si", 0.1667, 0.1667, 0.4318], ["Si", 0.3333, 0.5, 0.4318], ["Si", 0.5, 0.8333, 0.4318], ["Si", 0.5, 0.3333, 0.4318], ["Si", 0.6667, 0.6667, 0.4318], ["Si", 0.8333, 0.0, 0.4318], ["Si", 0.6667, 0.1667, 0.4318], ["Si", 0.8333, 0.5, 0.4318], ["Si", 0.0, 0.8333, 0.4318], ["Si", 0.0, 0.3333, 0.4318], ["C", 1.0, 0.5, 0.4182], ["C", 0.1667, 0.8333, 0.4182], ["C", 0.0, 0.0, 0.4182], ["C", 0.1667, 0.3333, 0.4182], ["C", 0.3333, 0.6667, 0.4182], ["C", 0.3333, 0.1667, 0.4182], ["C", 0.5, 0.5, 0.4182], ["C", 0.6667, 0.8333, 0.4182], ["C", 0.5, 1.0, 0.4182], ["C", 0.6667, 0.3333, 0.4182], ["C", 0.8333, 0.6667, 0.4182], ["C", 0.8333, 0.1667, 0.4182], ["Si", 1.0, 0.5, 0.377], ["Si", 0.1667, 0.8333, 0.377], ["Si", 0.0, 0.0, 0.377], ["Si", 0.1667, 0.3333, 0.377], ["Si", 0.3333, 0.6667, 0.377], ["Si", 0.3333, 0.1667, 0.377], ["Si", 0.5, 0.5, 0.377], ["Si", 0.6667, 0.8333, 0.377], ["Si", 0.5, 1.0, 0.377], ["Si", 0.6667, 0.3333, 0.377], ["Si", 0.8333, 0.6667, 0.377], ["Si", 0.8333, 0.1667, 0.377], ["C", 0.1667, 0.6667, 0.3633], ["C", 0.3333, 0.0, 0.3633], ["C", 0.1667, 0.1667, 0.3633], ["C", 0.3333, 0.5, 0.3633], ["C", 0.5, 0.8333, 0.3633], ["C", 0.5, 0.3333, 0.3633], ["C", 0.6667, 0.6667, 0.3633], ["C", 0.8333, 0.0, 0.3633], ["C", 0.6667, 0.1667, 0.3633], ["C", 0.8333, 0.5, 0.3633], ["C", 0.0, 0.8333, 0.3633], ["C", 0.0, 0.3333, 0.3633], ["H", 0.1667, 0.6667, 0.34], ["H", 0.3333, 0.0, 0.34], ["H", 0.1667, 0.1667, 0.34], ["H", 0.3333, 0.5, 0.34], ["H", 0.5, 0.8333, 0.34], ["H", 0.5, 0.3333, 0.34], ["H", 0.6667, 0.6667, 0.34], ["H", 0.8333, 0.0, 0.34], ["H", 0.6667, 0.1667, 0.34], ["H", 0.8333, 0.5, 0.34], ["H", 0.0, 0.8333, 0.34], ["H", 0.0, 0.3333, 0.34], ["Si", 0.9975, 0.4936, 0.0007], ["Si", 0.1625, 0.8274, 0.999], ["Si", 0.0009, 0.0016, 0.9992], ["Si", 0.1659, 0.3315, 0.9999], ["Si", 0.3292, 0.6616, 0.9997], ["Si", 0.3326, 0.1637, 0.9998], ["Si", 0.4987, 0.4978, 0.0012], ["Si", 0.6691, 0.8295, 0.9981], ["Si", 0.4976, 0.9946, 0.9981], ["Si", 0.6669, 0.3315, 0.9999], ["Si", 0.8325, 0.6631, 0.9999], ["Si", 0.8301, 0.1623, 0.0005], ["C", 0.1642, 0.6635, 0.0137], ["C", 0.3316, 0.9954, 0.0124], ["C", 0.1671, 0.1655, 0.0135], ["C", 0.3314, 0.4973, 0.0139], ["C", 0.5006, 0.8301, 0.0121], ["C", 0.4993, 0.3303, 0.0137], ["C", 0.6668, 0.6646, 0.0136], ["C", 0.8324, 0.9967, 0.0132], ["C", 0.6629, 0.1625, 0.0131], ["C", 0.8322, 0.4974, 0.0139], ["C", 0.9988, 0.8326, 0.0128], ["C", 0.9984, 0.328, 0.014], ["Si", 0.1663, 0.6665, 0.0546], ["Si", 0.3332, 0.999, 0.0542], ["Si", 0.1666, 0.1664, 0.0546], ["Si", 0.3327, 0.4996, 0.0549], ["Si", 0.5004, 0.8331, 0.054], ["Si", 0.4999, 0.3327, 0.0548], ["Si", 0.6669, 0.6668, 0.0547], ["Si", 0.833, 0.9991, 0.0545], ["Si", 0.6656, 0.1657, 0.0545], ["Si", 0.833, 0.4997, 0.0548], ["Si", 0.9999, 0.8334, 0.0543], ["Si", 0.9999, 0.3323, 0.0549], ["C", 0.1667, 0.5, 0.0683], ["C", 0.3333, 0.8333, 0.0683], ["C", 0.1667, 1.0, 0.0683], ["C", 0.3333, 0.3333, 0.0683], ["C", 0.5, 0.6667, 0.0683], ["C", 0.5, 0.1667, 0.0683], ["C", 0.6667, 0.5, 0.0683], ["C", 0.8333, 0.8333, 0.0683], ["C", 0.6667, 1.0, 0.0683], ["C", 0.8333, 0.3333, 0.0683], ["C", 0.0, 0.6667, 0.0683], ["C", 0.0, 0.1667, 0.0683], ["Si", 0.1667, 0.5, 0.1095], ["Si", 0.3333, 0.8333, 0.1095], ["Si", 0.1667, 1.0, 0.1095], ["Si", 0.3333, 0.3333, 0.1095], ["Si", 0.5, 0.6667, 0.1095], ["Si", 0.5, 0.1667, 0.1095], ["Si", 0.6667, 0.5, 0.1095], ["Si", 0.8333, 0.8333, 0.1095], ["Si", 0.6667, 1.0, 0.1095], ["Si", 0.8333, 0.3333, 0.1095], ["Si", 0.0, 0.6667, 0.1095], ["Si", 0.0, 0.1667, 0.1095], ["C", 0.1667, 0.6667, 0.1233], ["C", 0.3333, 0.0, 0.1233], ["C", 0.1667, 0.1667, 0.1233], ["C", 0.3333, 0.5, 0.1233], ["C", 0.5, 0.8333, 0.1233], ["C", 0.5, 0.3333, 0.1233], ["C", 0.6667, 0.6667, 0.1233], ["C", 0.8333, 0.0, 0.1233], ["C", 0.6667, 0.1667, 0.1233], ["C", 0.8333, 0.5, 0.1233], ["C", 0.0, 0.8333, 0.1233], ["C", 0.0, 0.3333, 0.1233], ["Si", 0.1667, 0.6667, 0.1643], ["Si", 0.3333, 0.0, 0.1643], ["Si", 0.1667, 0.1667, 0.1643], ["Si", 0.3333, 0.5, 0.1643], ["Si", 0.5, 0.8333, 0.1643], ["Si", 0.5, 0.3333, 0.1643], ["Si", 0.6667, 0.6667, 0.1643], ["Si", 0.8333, 0.0, 0.1643], ["Si", 0.6667, 0.1667, 0.1643], ["Si", 0.8333, 0.5, 0.1643], ["Si", 0.0, 0.8333, 0.1643], ["Si", 0.0, 0.3333, 0.1643], ["C", 1.0, 0.5, 0.1779], ["C", 0.1667, 0.8333, 0.1779], ["C", 0.0, 0.0, 0.1779], ["C", 0.1667, 0.3333, 0.1779], ["C", 0.3333, 0.6667, 0.1779], ["C", 0.3333, 0.1667, 0.1779], ["C", 0.5, 0.5, 0.1779], ["C", 0.6667, 0.8333, 0.1779], ["C", 0.5, 1.0, 0.1779], ["C", 0.6667, 0.3333, 0.1779], ["C", 0.8333, 0.6667, 0.1779], ["C", 0.8333, 0.1667, 0.1779], ["Si", 1.0, 0.5, 0.2191], ["Si", 0.1667, 0.8333, 0.2191], ["Si", 0.0, 0.0, 0.2191], ["Si", 0.1667, 0.3333, 0.2191], ["Si", 0.3333, 0.6667, 0.2191], ["Si", 0.3333, 0.1667, 0.2191], ["Si", 0.5, 0.5, 0.2191], ["Si", 0.6667, 0.8333, 0.2191], ["Si", 0.5, 1.0, 0.2191], ["Si", 0.6667, 0.3333, 0.2191], ["Si", 0.8333, 0.6667, 0.2191], ["Si", 0.8333, 0.1667, 0.2191], ["C", 0.1667, 0.6667, 0.2328], ["C", 0.3333, 0.0, 0.2328], ["C", 0.1667, 0.1667, 0.2328], ["C", 0.3333, 0.5, 0.2328], ["C", 0.5, 0.8333, 0.2328], ["C", 0.5, 0.3333, 0.2328], ["C", 0.6667, 0.6667, 0.2328], ["C", 0.8333, 0.0, 0.2328], ["C", 0.6667, 0.1667, 0.2328], ["C", 0.8333, 0.5, 0.2328], ["C", 0.0, 0.8333, 0.2328], ["C", 0.0, 0.3333, 0.2328], ["H", 0.1667, 0.6667, 0.2561], ["H", 0.3333, 0.0, 0.2561], ["H", 0.1667, 0.1667, 0.2561], ["H", 0.3333, 0.5, 0.2561], ["H", 0.5, 0.8333, 0.2561], ["H", 0.5, 0.3333, 0.2561], ["H", 0.6667, 0.6667, 0.2561], ["H", 0.8333, 0.0, 0.2561], ["H", 0.6667, 0.1667, 0.2561], ["H", 0.8333, 0.5, 0.2561], ["H", 0.0, 0.8333, 0.2561], ["H", 0.0, 0.3333, 0.2561], ["O", 0.1373, 0.2958, 0.6946], ["Y", 0.0988, 0.0406, 0.8689], ["La", 0.0332, 0.5967, 0.7986], ["O", 0.6705, 0.3345, 0.9641], ["O", 0.3314, 0.1632, 0.964], ["O", 0.6908, 0.8444, 0.6319], ["Y", 0.8468, 0.6501, 0.8608], ["O", 0.5881, 0.1281, 0.7119], ["O", 0.5079, 0.2636, 0.9117], ["Y", 0.8816, 0.8441, 0.9321], ["O", 0.8205, 0.6321, 0.9078], ["O", 0.8406, 0.6858, 0.633], ["O", 0.6676, 0.3574, 0.6314], ["O", 0.6742, 0.6704, 0.777], ["Y", 0.6492, 0.4868, 0.9348], ["O", 0.0787, 0.8879, 0.9026], ["O", 0.4158, 0.2022, 0.6778], ["Y", 0.3355, 0.3454, 0.6666], ["Y", 0.7126, 0.9511, 0.8623], ["O", 0.2471, 0.0797, 0.7484], ["La", 0.2871, 0.8598, 0.6664], ["O", 0.8291, 0.6101, 0.711], ["La", 0.2946, 0.7932, 0.8604], ["O", 0.4765, 0.5313, 0.9097], ["O", 0.429, 0.4802, 0.8127], ["O", 0.621, 0.4578, 0.8529], ["O", 0.0925, 0.8422, 0.7881], ["O", 0.8378, 0.3623, 0.6822], ["La", 0.4993, 0.7247, 0.7973], ["Y", 0.1905, 0.348, 0.8077], ["O", 0.7961, 0.4012, 0.7821], ["O", 0.8265, 0.9914, 0.9059], ["O", 0.0218, 0.0302, 0.6305], ["O", 0.0625, 0.5995, 0.7471], ["O", 0.5056, 0.7418, 0.8589], ["O", 0.9217, 0.3336, 0.909], ["O", 0.8439, 0.6399, 0.814], ["O", 0.3209, 0.6538, 0.9645], ["O", 0.4876, 0.5081, 0.6333], ["O", 0.2671, 0.741, 0.9091], ["La", 0.8211, 0.3989, 0.7326], ["La", 0.7582, 0.1802, 0.7985], ["O", 0.1538, 0.8202, 0.9631], ["Y", 0.2691, 0.0514, 0.7986], ["O", 0.7168, 0.8343, 0.6945], ["La", 0.0357, 0.6103, 0.9277], ["Y", 0.9314, 0.597, 0.6669], ["O", 0.9908, 0.3542, 0.8142], ["O", 0.4971, 0.7535, 0.7471], ["Y", 0.6501, 0.6359, 0.7295], ["Y", 0.63, 0.4597, 0.7973], ["O", 0.9916, 0.4795, 0.966], ["Y", 0.5192, 0.7084, 0.6627], ["La", 0.2624, 0.5772, 0.7237], ["O", 0.6783, 0.8229, 0.9622], ["Y", 0.4406, 0.5115, 0.8622], ["O", 0.2822, 0.709, 0.8137], ["La", 0.3011, 0.9857, 0.9288], ["La", 0.4784, 0.7473, 0.9297], ["O", 0.0023, 0.0134, 0.9632], ["Y", 0.8888, 0.877, 0.6612], ["Y", 0.6321, 0.1975, 0.6625], ["La", 0.5384, 0.2035, 0.8604], ["O", 0.3456, 0.6919, 0.6326], ["O", 0.2814, 0.0222, 0.8498], ["O", 0.1607, 0.1927, 0.9053], ["O", 0.7563, 0.1806, 0.8522], ["O", 0.0243, 0.5943, 0.8603], ["O", 0.823, 0.15, 0.7475], ["O", 0.8308, 0.6591, 0.9639], ["Y", 0.9871, 0.3717, 0.8627], ["O", 0.0001, 0.5026, 0.6304], ["O", 0.2017, 0.3892, 0.8563], ["Y", 0.6322, 0.9488, 0.7224], ["O", 0.1089, 0.1143, 0.8084], ["O", 0.4969, 0.4957, 0.9656], ["O", 0.5186, 0.9995, 0.891], ["O", 0.4504, 0.5313, 0.6964], ["Y", 0.9882, 0.1927, 0.933], ["Y", 0.3309, 0.3284, 0.9349], ["O", 0.1914, 0.3884, 0.7601], ["O", 0.8226, 0.157, 0.9649], ["O", 0.4932, 0.013, 0.6326], ["O", 0.5157, 0.1951, 0.8074], ["O", 0.1448, 0.8175, 0.6291], ["O", 0.055, 0.8431, 0.6836], ["O", 0.5865, 0.4074, 0.745], ["O", 0.8287, 0.1817, 0.634], ["O", 0.1297, 0.5956, 0.6839], ["La", 0.0504, 0.1637, 0.74], ["O", 0.1796, 0.3389, 0.6316], ["Y", 0.0197, 0.3531, 0.6611], ["Y", 0.4441, 0.205, 0.7249], ["Y", 0.8814, 0.856, 0.7984], ["O", 0.4945, 0.99, 0.9616], ["O", 0.8834, 0.8765, 0.8516], ["O", 0.4417, 0.8152, 0.6926], ["La", 0.0539, 0.8157, 0.7349], ["La", 0.6733, 0.1705, 0.9292], ["O", 0.7165, 0.9381, 0.8116], ["O", 0.167, 0.3283, 0.9638], ["O", 0.9119, 0.9083, 0.7496]]}, "structure_after_r2scan": {"lattice_angstrom": [[9.228, 5.328, 0.0], [-9.228, 5.328, 0.0], [0.0, 0.0, 45.973]], "sites_fractional": [["Si", 0.0026, 0.5041, 0.5955], ["Si", 0.1613, 0.831, 0.5951], ["Si", 0.0051, 0.0076, 0.5959], ["Si", 0.1731, 0.3401, 0.5959], ["Si", 0.3371, 0.6736, 0.5976], ["Si", 0.3352, 0.1685, 0.5878], ["Si", 0.4998, 0.5061, 0.5974], ["Si", 0.6742, 0.8394, 0.5968], ["Si", 0.5032, 0.0038, 0.5972], ["Si", 0.6707, 0.3407, 0.597], ["Si", 0.8355, 0.6712, 0.5974], ["Si", 0.8345, 0.1711, 0.5983], ["C", 0.1698, 0.6694, 0.582], ["C", 0.3338, 1.0, 0.5826], ["C", 0.1703, 0.1721, 0.5814], ["C", 0.3363, 0.5065, 0.5826], ["C", 0.505, 0.8387, 0.5834], ["C", 0.5018, 0.3385, 0.5831], ["C", 0.6681, 0.6688, 0.5833], ["C", 0.8372, 0.0066, 0.583], ["C", 0.6682, 0.1714, 0.5834], ["C", 0.8356, 0.5053, 0.5827], ["C", 0.9991, 0.8375, 0.5821], ["C", 0.0025, 0.3353, 0.5831], ["Si", 0.1671, 0.6664, 0.5414], ["Si", 0.3334, 0.999, 0.5406], ["Si", 0.1664, 0.1673, 0.5402], ["Si", 0.3339, 0.5021, 0.5417], ["Si", 0.5013, 0.8342, 0.542], ["Si", 0.5008, 0.3349, 0.5407], ["Si", 0.6668, 0.6671, 0.542], ["Si", 0.8334, 0.0009, 0.5419], ["Si", 0.6677, 0.1673, 0.5421], ["Si", 0.8339, 0.5011, 0.5417], ["Si", 0.9985, 0.833, 0.5414], ["Si", 0.0002, 0.3335, 0.5419], ["C", 0.1667, 0.5, 0.5278], ["C", 0.3333, 0.8333, 0.5278], ["C", 0.1667, 1.0, 0.5278], ["C", 0.3333, 0.3333, 0.5278], ["C", 0.5, 0.6667, 0.5278], ["C", 0.5, 0.1667, 0.5278], ["C", 0.6667, 0.5, 0.5278], ["C", 0.8333, 0.8333, 0.5278], ["C", 0.6667, 1.0, 0.5278], ["C", 0.8333, 0.3333, 0.5278], ["C", 0.0, 0.6667, 0.5278], ["C", 0.0, 0.1667, 0.5278], ["Si", 0.1667, 0.5, 0.4866], ["Si", 0.3333, 0.8333, 0.4866], ["Si", 0.1667, 1.0, 0.4866], ["Si", 0.3333, 0.3333, 0.4866], ["Si", 0.5, 0.6667, 0.4866], ["Si", 0.5, 0.1667, 0.4866], ["Si", 0.6667, 0.5, 0.4866], ["Si", 0.8333, 0.8333, 0.4866], ["Si", 0.6667, 1.0, 0.4866], ["Si", 0.8333, 0.3333, 0.4866], ["Si", 0.0, 0.6667, 0.4866], ["Si", 0.0, 0.1667, 0.4866], ["C", 0.1667, 0.6667, 0.4728], ["C", 0.3333, 0.0, 0.4728], ["C", 0.1667, 0.1667, 0.4728], ["C", 0.3333, 0.5, 0.4728], ["C", 0.5, 0.8333, 0.4728], ["C", 0.5, 0.3333, 0.4728], ["C", 0.6667, 0.6667, 0.4728], ["C", 0.8333, 0.0, 0.4728], ["C", 0.6667, 0.1667, 0.4728], ["C", 0.8333, 0.5, 0.4728], ["C", 0.0, 0.8333, 0.4728], ["C", 0.0, 0.3333, 0.4728], ["Si", 0.1667, 0.6667, 0.4318], ["Si", 0.3333, 0.0, 0.4318], ["Si", 0.1667, 0.1667, 0.4318], ["Si", 0.3333, 0.5, 0.4318], ["Si", 0.5, 0.8333, 0.4318], ["Si", 0.5, 0.3333, 0.4318], ["Si", 0.6667, 0.6667, 0.4318], ["Si", 0.8333, 0.0, 0.4318], ["Si", 0.6667, 0.1667, 0.4318], ["Si", 0.8333, 0.5, 0.4318], ["Si", 0.0, 0.8333, 0.4318], ["Si", 0.0, 0.3333, 0.4318], ["C", 1.0, 0.5, 0.4182], ["C", 0.1667, 0.8333, 0.4182], ["C", 0.0, 0.0, 0.4182], ["C", 0.1667, 0.3333, 0.4182], ["C", 0.3333, 0.6667, 0.4182], ["C", 0.3333, 0.1667, 0.4182], ["C", 0.5, 0.5, 0.4182], ["C", 0.6667, 0.8333, 0.4182], ["C", 0.5, 1.0, 0.4182], ["C", 0.6667, 0.3333, 0.4182], ["C", 0.8333, 0.6667, 0.4182], ["C", 0.8333, 0.1667, 0.4182], ["Si", 1.0, 0.5, 0.377], ["Si", 0.1667, 0.8333, 0.377], ["Si", 0.0, 0.0, 0.377], ["Si", 0.1667, 0.3333, 0.377], ["Si", 0.3333, 0.6667, 0.377], ["Si", 0.3333, 0.1667, 0.377], ["Si", 0.5, 0.5, 0.377], ["Si", 0.6667, 0.8333, 0.377], ["Si", 0.5, 1.0, 0.377], ["Si", 0.6667, 0.3333, 0.377], ["Si", 0.8333, 0.6667, 0.377], ["Si", 0.8333, 0.1667, 0.377], ["C", 0.1667, 0.6667, 0.3633], ["C", 0.3333, 0.0, 0.3633], ["C", 0.1667, 0.1667, 0.3633], ["C", 0.3333, 0.5, 0.3633], ["C", 0.5, 0.8333, 0.3633], ["C", 0.5, 0.3333, 0.3633], ["C", 0.6667, 0.6667, 0.3633], ["C", 0.8333, 0.0, 0.3633], ["C", 0.6667, 0.1667, 0.3633], ["C", 0.8333, 0.5, 0.3633], ["C", 0.0, 0.8333, 0.3633], ["C", 0.0, 0.3333, 0.3633], ["H", 0.1667, 0.6667, 0.34], ["H", 0.3333, 0.0, 0.34], ["H", 0.1667, 0.1667, 0.34], ["H", 0.3333, 0.5, 0.34], ["H", 0.5, 0.8333, 0.34], ["H", 0.5, 0.3333, 0.34], ["H", 0.6667, 0.6667, 0.34], ["H", 0.8333, 0.0, 0.34], ["H", 0.6667, 0.1667, 0.34], ["H", 0.8333, 0.5, 0.34], ["H", 0.0, 0.8333, 0.34], ["H", 0.0, 0.3333, 0.34], ["Si", 0.9932, 0.4928, 0.0011], ["Si", 0.1589, 0.8263, 0.998], ["Si", 0.9976, 0.9959, 0.0005], ["Si", 0.1643, 0.3288, 0.9994], ["Si", 0.3275, 0.6595, 0.9989], ["Si", 0.332, 0.1622, 0.9999], ["Si", 0.4984, 0.4967, 0.001], ["Si", 0.6663, 0.8301, 0.0002], ["Si", 0.4981, 0.9945, 0.9982], ["Si", 0.6654, 0.3298, 0.0007], ["Si", 0.828, 0.6621, 0.0005], ["Si", 0.8326, 0.1616, 0.0012], ["C", 0.1627, 0.663, 0.0128], ["C", 0.3299, 0.9934, 0.0119], ["C", 0.1655, 0.1632, 0.0134], ["C", 0.3301, 0.4956, 0.0133], ["C", 0.4966, 0.8287, 0.0126], ["C", 0.498, 0.3291, 0.0139], ["C", 0.6637, 0.6634, 0.0143], ["C", 0.8321, 0.9962, 0.0143], ["C", 0.664, 0.1616, 0.0132], ["C", 0.8295, 0.4969, 0.0144], ["C", 0.9968, 0.829, 0.0133], ["C", 0.999, 0.329, 0.014], ["Si", 0.1662, 0.6666, 0.0542], ["Si", 0.3325, 0.9982, 0.054], ["Si", 0.1665, 0.1663, 0.0545], ["Si", 0.3325, 0.4992, 0.0545], ["Si", 0.4991, 0.8325, 0.0541], ["Si", 0.4996, 0.3326, 0.0548], ["Si", 0.6661, 0.6661, 0.0549], ["Si", 0.8331, 0.9992, 0.055], ["Si", 0.6658, 0.1654, 0.0545], ["Si", 0.8324, 0.4996, 0.055], ["Si", 0.9996, 0.8324, 0.0545], ["Si", 0.0003, 0.3325, 0.0548], ["C", 0.1667, 0.5, 0.0683], ["C", 0.3333, 0.8333, 0.0683], ["C", 0.1667, 1.0, 0.0683], ["C", 0.3333, 0.3333, 0.0683], ["C", 0.5, 0.6667, 0.0683], ["C", 0.5, 0.1667, 0.0683], ["C", 0.6667, 0.5, 0.0683], ["C", 0.8333, 0.8333, 0.0683], ["C", 0.6667, 1.0, 0.0683], ["C", 0.8333, 0.3333, 0.0683], ["C", 0.0, 0.6667, 0.0683], ["C", 0.0, 0.1667, 0.0683], ["Si", 0.1667, 0.5, 0.1095], ["Si", 0.3333, 0.8333, 0.1095], ["Si", 0.1667, 1.0, 0.1095], ["Si", 0.3333, 0.3333, 0.1095], ["Si", 0.5, 0.6667, 0.1095], ["Si", 0.5, 0.1667, 0.1095], ["Si", 0.6667, 0.5, 0.1095], ["Si", 0.8333, 0.8333, 0.1095], ["Si", 0.6667, 1.0, 0.1095], ["Si", 0.8333, 0.3333, 0.1095], ["Si", 0.0, 0.6667, 0.1095], ["Si", 0.0, 0.1667, 0.1095], ["C", 0.1667, 0.6667, 0.1233], ["C", 0.3333, 0.0, 0.1233], ["C", 0.1667, 0.1667, 0.1233], ["C", 0.3333, 0.5, 0.1233], ["C", 0.5, 0.8333, 0.1233], ["C", 0.5, 0.3333, 0.1233], ["C", 0.6667, 0.6667, 0.1233], ["C", 0.8333, 0.0, 0.1233], ["C", 0.6667, 0.1667, 0.1233], ["C", 0.8333, 0.5, 0.1233], ["C", 0.0, 0.8333, 0.1233], ["C", 0.0, 0.3333, 0.1233], ["Si", 0.1667, 0.6667, 0.1643], ["Si", 0.3333, 0.0, 0.1643], ["Si", 0.1667, 0.1667, 0.1643], ["Si", 0.3333, 0.5, 0.1643], ["Si", 0.5, 0.8333, 0.1643], ["Si", 0.5, 0.3333, 0.1643], ["Si", 0.6667, 0.6667, 0.1643], ["Si", 0.8333, 0.0, 0.1643], ["Si", 0.6667, 0.1667, 0.1643], ["Si", 0.8333, 0.5, 0.1643], ["Si", 0.0, 0.8333, 0.1643], ["Si", 0.0, 0.3333, 0.1643], ["C", 1.0, 0.5, 0.1779], ["C", 0.1667, 0.8333, 0.1779], ["C", 0.0, 0.0, 0.1779], ["C", 0.1667, 0.3333, 0.1779], ["C", 0.3333, 0.6667, 0.1779], ["C", 0.3333, 0.1667, 0.1779], ["C", 0.5, 0.5, 0.1779], ["C", 0.6667, 0.8333, 0.1779], ["C", 0.5, 1.0, 0.1779], ["C", 0.6667, 0.3333, 0.1779], ["C", 0.8333, 0.6667, 0.1779], ["C", 0.8333, 0.1667, 0.1779], ["Si", 1.0, 0.5, 0.2191], ["Si", 0.1667, 0.8333, 0.2191], ["Si", 0.0, 0.0, 0.2191], ["Si", 0.1667, 0.3333, 0.2191], ["Si", 0.3333, 0.6667, 0.2191], ["Si", 0.3333, 0.1667, 0.2191], ["Si", 0.5, 0.5, 0.2191], ["Si", 0.6667, 0.8333, 0.2191], ["Si", 0.5, 1.0, 0.2191], ["Si", 0.6667, 0.3333, 0.2191], ["Si", 0.8333, 0.6667, 0.2191], ["Si", 0.8333, 0.1667, 0.2191], ["C", 0.1667, 0.6667, 0.2328], ["C", 0.3333, 0.0, 0.2328], ["C", 0.1667, 0.1667, 0.2328], ["C", 0.3333, 0.5, 0.2328], ["C", 0.5, 0.8333, 0.2328], ["C", 0.5, 0.3333, 0.2328], ["C", 0.6667, 0.6667, 0.2328], ["C", 0.8333, 0.0, 0.2328], ["C", 0.6667, 0.1667, 0.2328], ["C", 0.8333, 0.5, 0.2328], ["C", 0.0, 0.8333, 0.2328], ["C", 0.0, 0.3333, 0.2328], ["H", 0.1667, 0.6667, 0.2561], ["H", 0.3333, 0.0, 0.2561], ["H", 0.1667, 0.1667, 0.2561], ["H", 0.3333, 0.5, 0.2561], ["H", 0.5, 0.8333, 0.2561], ["H", 0.5, 0.3333, 0.2561], ["H", 0.6667, 0.6667, 0.2561], ["H", 0.8333, 0.0, 0.2561], ["H", 0.6667, 0.1667, 0.2561], ["H", 0.8333, 0.5, 0.2561], ["H", 0.0, 0.8333, 0.2561], ["H", 0.0, 0.3333, 0.2561], ["O", 0.1479, 0.3004, 0.6931], ["Y", 0.1407, 0.0455, 0.865], ["La", 0.0621, 0.5844, 0.7997], ["O", 0.6678, 0.3295, 0.9649], ["O", 0.3353, 0.1621, 0.9641], ["O", 0.6929, 0.8417, 0.6323], ["Y", 0.9101, 0.6623, 0.8645], ["O", 0.5997, 0.1197, 0.7103], ["O", 0.5264, 0.2518, 0.9115], ["Y", 0.9443, 0.8265, 0.932], ["O", 0.8585, 0.598, 0.91], ["O", 0.8419, 0.6808, 0.6335], ["O", 0.6648, 0.3521, 0.6319], ["O", 0.7054, 0.662, 0.7787], ["Y", 0.6622, 0.4841, 0.9348], ["O", 0.1007, 0.8518, 0.8945], ["O", 0.4144, 0.1861, 0.6782], ["Y", 0.3424, 0.3341, 0.665], ["Y", 0.7378, 0.9367, 0.8638], ["O", 0.3022, 0.0243, 0.7505], ["La", 0.2925, 0.8527, 0.6664], ["O", 0.8408, 0.5995, 0.7131], ["La", 0.3337, 0.7996, 0.8621], ["O", 0.4902, 0.5201, 0.9089], ["O", 0.449, 0.4727, 0.8123], ["O", 0.6455, 0.4477, 0.8532], ["O", 0.0996, 0.8128, 0.7873], ["O", 0.8438, 0.3579, 0.6823], ["La", 0.5264, 0.7219, 0.7985], ["Y", 0.2217, 0.3056, 0.8055], ["O", 0.8283, 0.3964, 0.7838], ["O", 0.8383, 0.9435, 0.9075], ["O", 0.0244, 0.0306, 0.6307], ["O", 0.0842, 0.5769, 0.7481], ["O", 0.5245, 0.7236, 0.8566], ["O", 0.9622, 0.3161, 0.9083], ["O", 0.8759, 0.6266, 0.8183], ["O", 0.318, 0.6494, 0.9633], ["O", 0.4911, 0.5043, 0.6331], ["O", 0.3086, 0.7558, 0.9107], ["La", 0.8327, 0.3867, 0.7332], ["La", 0.7874, 0.1696, 0.7992], ["O", 0.1437, 0.8218, 0.9612], ["Y", 0.3121, 0.9956, 0.7993], ["O", 0.7266, 0.8317, 0.695], ["La", 0.0849, 0.5791, 0.9275], ["Y", 0.9334, 0.592, 0.6677], ["O", 0.0387, 0.3412, 0.8132], ["O", 0.5135, 0.729, 0.7474], ["Y", 0.6587, 0.6192, 0.7313], ["Y", 0.6629, 0.4535, 0.7998], ["O", 0.9758, 0.4777, 0.9663], ["Y", 0.5246, 0.6977, 0.6622], ["La", 0.2715, 0.5541, 0.7223], ["O", 0.6728, 0.8312, 0.9649], ["Y", 0.4675, 0.4922, 0.8615], ["O", 0.3431, 0.7949, 0.81], ["La", 0.3181, 0.9893, 0.9279], ["La", 0.5083, 0.7462, 0.9309], ["O", 0.9974, 0.9942, 0.9648], ["Y", 0.8959, 0.8733, 0.6606], ["Y", 0.6407, 0.1915, 0.6617], ["La", 0.5793, 0.1991, 0.8607], ["O", 0.3491, 0.686, 0.6331], ["O", 0.3306, 0.0209, 0.8529], ["O", 0.1718, 0.1359, 0.9107], ["O", 0.8015, 0.1726, 0.8517], ["O", 0.0748, 0.5788, 0.8591], ["O", 0.8272, 0.1344, 0.7468], ["O", 0.8196, 0.6589, 0.9648], ["Y", 0.0267, 0.3493, 0.8618], ["O", 0.0015, 0.5033, 0.6306], ["O", 0.2234, 0.3199, 0.8573], ["Y", 0.6287, 0.9307, 0.7222], ["O", 0.158, 0.0804, 0.8127], ["O", 0.5001, 0.4929, 0.9653], ["O", 0.5701, 0.9951, 0.8901], ["O", 0.4628, 0.5166, 0.6957], ["Y", 0.9862, 0.1469, 0.9337], ["Y", 0.3335, 0.3235, 0.9355], ["O", 0.2081, 0.344, 0.7582], ["O", 0.8361, 0.1562, 0.9655], ["O", 0.4943, 0.0072, 0.6327], ["O", 0.5576, 0.1795, 0.8089], ["O", 0.1499, 0.8216, 0.6298], ["O", 0.0582, 0.8379, 0.6844], ["O", 0.6037, 0.3936, 0.7471], ["O", 0.8306, 0.1808, 0.6341], ["O", 0.1327, 0.5899, 0.6845], ["La", 0.0414, 0.1437, 0.7352], ["O", 0.1848, 0.3365, 0.6312], ["Y", 0.0278, 0.3558, 0.6598], ["Y", 0.4567, 0.1937, 0.7248], ["Y", 0.9137, 0.8438, 0.8001], ["O", 0.5015, 0.9953, 0.9616], ["O", 0.9183, 0.874, 0.8511], ["O", 0.4408, 0.795, 0.6938], ["La", 0.0765, 0.801, 0.7354], ["La", 0.6946, 0.1775, 0.9315], ["O", 0.7413, 0.928, 0.8121], ["O", 0.1638, 0.3195, 0.963], ["O", 0.9496, 0.9118, 0.7514]]}, "definitions": "The barrier for holes is the channel's valence edge less the insulator's, and that for electrons is the insulator's conduction edge less the channel's. By our own rule, the glass's valence edge passes over one filled level for every 20 anions, which in oxides usually puts it 0.2 to 0.7 eV under the highest, and with nitrogen can put it further. Its conduction edge passes over up to as many empty levels that are spread over fewer than ten atoms.", "run_times": ["r²SCAN and HSE06 on the channel's crystal (8 atoms): 8 s on 16 vCPUs (Intel Xeon).", "melt, quench and vibrations of the glass with PET-MAD, 6 runs (95 atoms): 1,734 to 2,114 s each on 4 vCPUs (AMD EPYC).", "r²SCAN relaxation of the glass in the DFT code, 6 runs (95 atoms): 116 to 530 s each on 16 vCPUs (AMD EPYC, Intel Xeon).", "levels of the glass in the DFT code, once with HSE06 and twice with dielectric-dependent PBE0, 6 runs (95 atoms): 254 to 1,457 s each on 16 vCPUs (AMD EPYC, Intel Xeon).", "melt and quench of the insulator on the channel with PET-MAD, 10 runs (270 atoms): 1,200 to 3,669 s each on 16 vCPUs (AMD EPYC).", "r²SCAN relaxation of the stack in the DFT code, 10 runs (366 atoms): 205 to 463 s each on 16 vCPUs (AMD EPYC, Intel Xeon)."]}